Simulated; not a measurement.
{"material": "amorphous Tm₂O₃ on GaN", "family": "amorphous insulators on GaN and silicon carbide", "design": {"channel": "GaN", "host": "Tm", "guest": null, "share": 0.5, "nitrogen": 0}, "what": "one periodic stack of amorphous Tm₂O₃ and GaN(0001), with two interfaces", "formula": "Ga120Tm42H18N120O72", "method": "Quenched from the melt with the learned potential PET-MAD, and partly relaxed in r²SCAN (our DFT code) with the channel's inner planes held. The barriers use this stack's line-up, HSE06 edges for the channel, and dielectric-dependent PBE0 edges for the vibrating glass. The channel is two mirrored halves, whose backs are capped with hydrogen and face each other across a gap.", "check_against_measurements": {"summary": "Barriers for holes were compared with 18 photoemission values from three groups, mostly of simple oxides on GaN. A change of insulator within one group's values was 0.63 eV off, against 1.03 eV for predicting no change, but among the metal oxides alone it was hardly better than predicting no change. Barriers for electrons failed the same check (1.6 eV off, no better than no change), and oxynitrides, the interface's own dipole and the other properties are unchecked.", "properties": {"barrier for holes": {"bar": "missed, with an error in a change of 0.63 eV, where 0.5 was allowed and predicting no change gives 1.03", "least_change_taken_as_resolved": "0.65 eV"}}, "failed": {"barrier for electrons": "an error in a change of 1.63 eV, against a bar of 0.50 and 1.60 for predicting no change"}}, "known_limit": "Against 12 measured cases on GaN and SiC, ten of this method's conduction edges were within about 0.8 eV, as often high as low. MgO's was about 3 eV too low, and that of an oxide of Al and Ti 1.5 eV too high. So a change in the barrier for electrons between insulators was no better than predicting none. Where our DFT code holds a lanthanide's 4f shell in the core, it uses pslibrary's PAW files with an added f projector. That projector was set by agreement with VASP, so a repeat in VASP isn't wholly independent.", "caveats": ["The learned potential treated Tm as Lu. DFT has Tm with its 4f shell in the core, so the edges leave out any 4f levels.", "By our own rule, a cell is partly crystallised if its cations' strongest Bragg peak is over half a perfect crystal's. Glassy ones have 0.15 to 0.4 of it, and some lie between.", "The hybrid's gaps of these glasses can miss those of real films by about 2 eV either way. Silica's is 9.9 eV against a measured 8.9 (Afanas'ev and Stesmans, 2000), and MgO's barriers on GaN are 2.3 eV for holes and 0.1 for electrons, against a measured 1.2 and 2.8 (Supardan and colleagues, 2019)."], "quench_ps": 13.8, "partly_crystallised": false, "strongest_bragg_peak_of_the_cations": 0.248, "barriers_ev": {"electrons": 1.398, "holes": 1.108}, "r2scan_gap_at_one_k_point_ev": 2.417, "largest_force_left_ev_angstrom": 0.09, "structure_from_learned_potential": {"lattice_angstrom": [[9.567, 5.524, 0.0], [-9.567, 5.524, 0.0], [0.0, 0.0, 45.064]], "sites_fractional": [["Ga", 0.999, 0.4956, 0.6213], ["Ga", 0.1763, 0.8292, 0.6227], ["Ga", 0.0027, 0.9985, 0.6229], ["Ga", 0.169, 0.3282, 0.6232], ["Ga", 0.3242, 0.6532, 0.6247], ["Ga", 0.3349, 0.1692, 0.6217], ["Ga", 0.5029, 0.5022, 0.6237], ["Ga", 0.664, 0.8364, 0.6243], ["Ga", 0.4982, 0.0013, 0.6132], ["Ga", 0.6655, 0.3374, 0.623], ["Ga", 0.838, 0.6696, 0.6218], ["Ga", 0.8286, 0.167, 0.6226], ["N", 0.1664, 0.6612, 0.6078], ["N", 0.3326, 0.0018, 0.6065], ["N", 0.1662, 0.1636, 0.6075], ["N", 0.335, 0.4976, 0.6084], ["N", 0.4936, 0.8293, 0.6099], ["N", 0.5013, 0.3362, 0.6081], ["N", 0.669, 0.6721, 0.6092], ["N", 0.8323, 0.9993, 0.6095], ["N", 0.6648, 0.1701, 0.6072], ["N", 0.8333, 0.4998, 0.608], ["N", 0.0083, 0.8335, 0.6089], ["N", 0.9996, 0.328, 0.6086], ["Ga", 0.1669, 0.666, 0.5649], ["Ga", 0.3308, 0.0003, 0.5634], ["Ga", 0.1662, 0.1665, 0.5648], ["Ga", 0.3336, 0.4993, 0.5654], ["Ga", 0.4991, 0.8299, 0.5646], ["Ga", 0.5003, 0.3341, 0.5651], ["Ga", 0.6667, 0.667, 0.5656], ["Ga", 0.8335, 0.9997, 0.5656], ["Ga", 0.6688, 0.1696, 0.5636], ["Ga", 0.8335, 0.5002, 0.5649], ["Ga", 0.0012, 0.8336, 0.5653], ["Ga", 0.0007, 0.3327, 0.5652], ["N", 0.0, 0.5, 0.5508], ["N", 0.1667, 0.8333, 0.5508], ["N", 0.0, 0.0, 0.5508], ["N", 0.1667, 0.3333, 0.5508], ["N", 0.3333, 0.6667, 0.5508], ["N", 0.3333, 0.1667, 0.5508], ["N", 0.5, 0.5, 0.5508], ["N", 0.6667, 0.8333, 0.5508], ["N", 0.5, 0.0, 0.5508], ["N", 0.6667, 0.3333, 0.5508], ["N", 0.8333, 0.6667, 0.5508], ["N", 0.8333, 0.1667, 0.5508], ["Ga", 0.0, 0.5, 0.5073], ["Ga", 0.1667, 0.8333, 0.5073], ["Ga", 0.0, 0.0, 0.5073], ["Ga", 0.1667, 0.3333, 0.5073], ["Ga", 0.3333, 0.6667, 0.5073], ["Ga", 0.3333, 0.1667, 0.5073], ["Ga", 0.5, 0.5, 0.5073], ["Ga", 0.6667, 0.8333, 0.5073], ["Ga", 0.5, 0.0, 0.5073], ["Ga", 0.6667, 0.3333, 0.5073], ["Ga", 0.8333, 0.6667, 0.5073], ["Ga", 0.8333, 0.1667, 0.5073], ["N", 0.1667, 0.6667, 0.4931], ["N", 0.3333, 1.0, 0.4931], ["N", 0.1667, 0.1667, 0.4931], ["N", 0.3333, 0.5, 0.4931], ["N", 0.5, 0.8333, 0.4931], ["N", 0.5, 0.3333, 0.4931], ["N", 0.6667, 0.6667, 0.4931], ["N", 0.8333, 1.0, 0.4931], ["N", 0.6667, 0.1667, 0.4931], ["N", 0.8333, 0.5, 0.4931], ["N", 0.0, 0.8333, 0.4931], ["N", 1.0, 0.3333, 0.4931], ["Ga", 0.1667, 0.6667, 0.4497], ["Ga", 0.3333, 1.0, 0.4497], ["Ga", 0.1667, 0.1667, 0.4497], ["Ga", 0.3333, 0.5, 0.4497], ["Ga", 0.5, 0.8333, 0.4497], ["Ga", 0.5, 0.3333, 0.4497], ["Ga", 0.6667, 0.6667, 0.4497], ["Ga", 0.8333, 1.0, 0.4497], ["Ga", 0.6667, 0.1667, 0.4497], ["Ga", 0.8333, 0.5, 0.4497], ["Ga", 0.0, 0.8333, 0.4497], ["Ga", 1.0, 0.3333, 0.4497], ["N", 0.0, 0.5, 0.4355], ["N", 0.1667, 0.8333, 0.4355], ["N", 0.0, 0.0, 0.4355], ["N", 0.1667, 0.3333, 0.4355], ["N", 0.3333, 0.6667, 0.4355], ["N", 0.3333, 0.1667, 0.4355], ["N", 0.5, 0.5, 0.4355], ["N", 0.6667, 0.8333, 0.4355], ["N", 0.5, 0.0, 0.4355], ["N", 0.6667, 0.3333, 0.4355], ["N", 0.8333, 0.6667, 0.4355], ["N", 0.8333, 0.1667, 0.4355], ["Ga", 0.0, 0.5, 0.3921], ["Ga", 0.1667, 0.8333, 0.3921], ["Ga", 0.0, 0.0, 0.3921], ["Ga", 0.1667, 0.3333, 0.3921], ["Ga", 0.3333, 0.6667, 0.3921], ["Ga", 0.3333, 0.1667, 0.3921], ["Ga", 0.5, 0.5, 0.3921], ["Ga", 0.6667, 0.8333, 0.3921], ["Ga", 0.5, 0.0, 0.3921], ["Ga", 0.6667, 0.3333, 0.3921], ["Ga", 0.8333, 0.6667, 0.3921], ["Ga", 0.8333, 0.1667, 0.3921], ["N", 0.1667, 0.6667, 0.3779], ["N", 0.3333, 1.0, 0.3779], ["N", 0.1667, 0.1667, 0.3779], ["N", 0.3333, 0.5, 0.3779], ["N", 0.5, 0.8333, 0.3779], ["N", 0.5, 0.3333, 0.3779], ["N", 0.6667, 0.6667, 0.3779], ["N", 0.8333, 1.0, 0.3779], ["N", 0.6667, 0.1667, 0.3779], ["N", 0.8333, 0.5, 0.3779], ["N", 0.0, 0.8333, 0.3779], ["N", 1.0, 0.3333, 0.3779], ["H", 0.3333, 1.0, 0.3552], ["H", 0.1667, 0.1667, 0.3552], ["H", 0.3333, 0.5, 0.3552], ["H", 0.5, 0.8333, 0.3552], ["H", 0.6667, 0.6667, 0.3552], ["H", 0.6667, 0.1667, 0.3552], ["H", 0.8333, 0.5, 0.3552], ["H", 0.0, 0.8333, 0.3552], ["H", 1.0, 0.3333, 0.3552], ["Ga", 0.9965, 0.5026, 0.0003], ["Ga", 0.1631, 0.8348, 0.0002], ["Ga", 0.993, 0.9949, 0.9985], ["Ga", 0.1631, 0.3288, 0.0005], ["Ga", 0.3299, 0.6668, 0.0097], ["Ga", 0.3342, 0.1642, 0.999], ["Ga", 0.4997, 0.4983, 0.9973], ["Ga", 0.655, 0.8264, 0.0007], ["Ga", 0.502, 0.0016, 0.0014], ["Ga", 0.6681, 0.3318, 0.9986], ["Ga", 0.8254, 0.6667, 0.9995], ["Ga", 0.8379, 0.1698, 0.0007], ["N", 0.1636, 0.6686, 0.0152], ["N", 0.3323, 0.999, 0.0143], ["N", 0.1644, 0.1617, 0.0134], ["N", 0.3324, 0.4987, 0.0136], ["N", 0.4957, 0.8339, 0.0166], ["N", 0.4991, 0.3325, 0.013], ["N", 0.659, 0.6622, 0.0148], ["N", 0.8268, 0.9955, 0.0136], ["N", 0.6689, 0.1678, 0.0148], ["N", 0.8296, 0.5011, 0.0139], ["N", 0.9956, 0.8316, 0.0142], ["N", 0.0028, 0.3388, 0.0151], ["Ga", 0.1639, 0.667, 0.059], ["Ga", 0.3332, 0.0002, 0.0575], ["Ga", 0.1663, 0.1649, 0.0571], ["Ga", 0.3339, 0.4975, 0.0583], ["Ga", 0.502, 0.8357, 0.0595], ["Ga", 0.5003, 0.3332, 0.0567], ["Ga", 0.6658, 0.6656, 0.0575], ["Ga", 0.8331, 0.9996, 0.0572], ["Ga", 0.6676, 0.1678, 0.0577], ["Ga", 0.8321, 0.5, 0.0572], ["Ga", 0.9989, 0.8332, 0.0573], ["Ga", 0.0004, 0.3341, 0.0579], ["N", 0.0, 0.5, 0.0718], ["N", 0.1667, 0.8333, 0.0718], ["N", 0.0, 0.0, 0.0718], ["N", 0.1667, 0.3333, 0.0718], ["N", 0.3333, 0.6667, 0.0718], ["N", 0.3333, 0.1667, 0.0718], ["N", 0.5, 0.5, 0.0718], ["N", 0.6667, 0.8333, 0.0718], ["N", 0.5, 0.0, 0.0718], ["N", 0.6667, 0.3333, 0.0718], ["N", 0.8333, 0.6667, 0.0718], ["N", 0.8333, 0.1667, 0.0718], ["Ga", 0.0, 0.5, 0.1153], ["Ga", 0.1667, 0.8333, 0.1153], ["Ga", 0.0, 0.0, 0.1153], ["Ga", 0.1667, 0.3333, 0.1153], ["Ga", 0.3333, 0.6667, 0.1153], ["Ga", 0.3333, 0.1667, 0.1153], ["Ga", 0.5, 0.5, 0.1153], ["Ga", 0.6667, 0.8333, 0.1153], ["Ga", 0.5, 0.0, 0.1153], ["Ga", 0.6667, 0.3333, 0.1153], ["Ga", 0.8333, 0.6667, 0.1153], ["Ga", 0.8333, 0.1667, 0.1153], ["N", 0.1667, 0.6667, 0.1295], ["N", 0.3333, 1.0, 0.1295], ["N", 0.1667, 0.1667, 0.1295], ["N", 0.3333, 0.5, 0.1295], ["N", 0.5, 0.8333, 0.1295], ["N", 0.5, 0.3333, 0.1295], ["N", 0.6667, 0.6667, 0.1295], ["N", 0.8333, 1.0, 0.1295], ["N", 0.6667, 0.1667, 0.1295], ["N", 0.8333, 0.5, 0.1295], ["N", 0.0, 0.8333, 0.1295], ["N", 1.0, 0.3333, 0.1295], ["Ga", 0.1667, 0.6667, 0.1729], ["Ga", 0.3333, 1.0, 0.1729], ["Ga", 0.1667, 0.1667, 0.1729], ["Ga", 0.3333, 0.5, 0.1729], ["Ga", 0.5, 0.8333, 0.1729], ["Ga", 0.5, 0.3333, 0.1729], ["Ga", 0.6667, 0.6667, 0.1729], ["Ga", 0.8333, 1.0, 0.1729], ["Ga", 0.6667, 0.1667, 0.1729], ["Ga", 0.8333, 0.5, 0.1729], ["Ga", 0.0, 0.8333, 0.1729], ["Ga", 1.0, 0.3333, 0.1729], ["N", 0.0, 0.5, 0.1871], ["N", 0.1667, 0.8333, 0.1871], ["N", 0.0, 0.0, 0.1871], ["N", 0.1667, 0.3333, 0.1871], ["N", 0.3333, 0.6667, 0.1871], ["N", 0.3333, 0.1667, 0.1871], ["N", 0.5, 0.5, 0.1871], ["N", 0.6667, 0.8333, 0.1871], ["N", 0.5, 0.0, 0.1871], ["N", 0.6667, 0.3333, 0.1871], ["N", 0.8333, 0.6667, 0.1871], ["N", 0.8333, 0.1667, 0.1871], ["Ga", 0.0, 0.5, 0.2305], ["Ga", 0.1667, 0.8333, 0.2305], ["Ga", 0.0, 0.0, 0.2305], ["Ga", 0.1667, 0.3333, 0.2305], ["Ga", 0.3333, 0.6667, 0.2305], ["Ga", 0.3333, 0.1667, 0.2305], ["Ga", 0.5, 0.5, 0.2305], ["Ga", 0.6667, 0.8333, 0.2305], ["Ga", 0.5, 0.0, 0.2305], ["Ga", 0.6667, 0.3333, 0.2305], ["Ga", 0.8333, 0.6667, 0.2305], ["Ga", 0.8333, 0.1667, 0.2305], ["N", 0.1667, 0.6667, 0.2447], ["N", 0.3333, 1.0, 0.2447], ["N", 0.1667, 0.1667, 0.2447], ["N", 0.3333, 0.5, 0.2447], ["N", 0.5, 0.8333, 0.2447], ["N", 0.5, 0.3333, 0.2447], ["N", 0.6667, 0.6667, 0.2447], ["N", 0.8333, 1.0, 0.2447], ["N", 0.6667, 0.1667, 0.2447], ["N", 0.8333, 0.5, 0.2447], ["N", 0.0, 0.8333, 0.2447], ["N", 1.0, 0.3333, 0.2447], ["H", 0.3333, 1.0, 0.2674], ["H", 0.1667, 0.1667, 0.2674], ["H", 0.3333, 0.5, 0.2674], ["H", 0.5, 0.8333, 0.2674], ["H", 0.6667, 0.6667, 0.2674], ["H", 0.6667, 0.1667, 0.2674], ["H", 0.8333, 0.5, 0.2674], ["H", 0.0, 0.8333, 0.2674], ["H", 1.0, 0.3333, 0.2674], ["O", 0.4147, 0.4638, 0.8462], ["Tm", 0.6118, 0.5952, 0.871], ["Tm", 0.9137, 0.5064, 0.7526], ["O", 0.7233, 0.9989, 0.9065], ["Tm", 0.781, 0.8497, 0.934], ["O", 0.9132, 0.4874, 0.8348], ["O", 0.8693, 0.2939, 0.9051], ["Tm", 0.2289, 0.3518, 0.8756], ["O", 0.6754, 0.3438, 0.6639], ["O", 0.0949, 0.5716, 0.7253], ["Tm", 0.9783, 0.6948, 0.9346], ["O", 0.7897, 0.3368, 0.7216], ["O", 0.5627, 0.8307, 0.7894], ["O", 0.1875, 0.3268, 0.6634], ["Tm", 0.4121, 0.6337, 0.8189], ["O", 0.2584, 0.624, 0.7849], ["O", 0.9216, 0.0797, 0.7712], ["O", 0.4086, 0.7653, 0.7292], ["O", 0.1618, 0.3194, 0.96], ["Tm", 0.3603, 0.5683, 0.7511], ["Tm", 0.6467, 0.8441, 0.7441], ["O", 0.087, 0.8066, 0.8434], ["O", 0.3585, 0.791, 0.9106], ["O", 0.514, 0.9973, 0.9613], ["Tm", 0.9444, 0.8271, 0.7494], ["O", 0.5769, 0.7821, 0.8458], ["Tm", 0.5212, 0.3406, 0.9309], ["O", 0.2133, 0.9583, 0.8956], ["O", 0.6609, 0.4529, 0.8924], ["Tm", 0.4185, 0.8348, 0.6852], ["O", 0.0116, 0.5952, 0.8971], ["Tm", 0.1963, 0.9587, 0.8084], ["O", 0.556, 0.6349, 0.7258], ["O", 0.0356, 0.705, 0.7761], ["Tm", 0.8683, 0.0484, 0.6881], ["O", 0.1588, 0.8351, 0.9594], ["Tm", 0.1996, 0.7385, 0.8731], ["O", 0.6674, 0.3181, 0.9579], ["O", 0.4921, 0.3238, 0.7319], ["Tm", 0.0357, 0.3882, 0.936], ["O", 0.5203, 0.5088, 0.6645], ["O", 0.3388, 0.1534, 0.9572], ["O", 0.5159, 0.1377, 0.9075], ["Tm", 0.1303, 0.222, 0.7465], ["O", 0.0539, 0.1425, 0.8954], ["Tm", 0.8224, 0.1866, 0.7511], ["O", 0.4677, 0.5142, 0.7847], ["Tm", 0.685, 0.691, 0.6863], ["O", 0.8885, 0.998, 0.8442], ["Tm", 0.3975, 0.1308, 0.8695], ["Tm", 0.8291, 0.424, 0.8785], ["Tm", 0.0875, 0.4578, 0.8141], ["O", 0.4017, 0.9349, 0.8511], ["O", 0.8281, 0.8738, 0.7165], ["O", 0.2176, 0.1424, 0.7163], ["Tm", 0.8715, 0.146, 0.873], ["O", 0.7509, 0.4841, 0.7858], ["O", 0.9837, 0.2284, 0.7161], ["Tm", 0.1626, 0.1563, 0.9358], ["O", 0.2109, 0.1228, 0.8396], ["O", 0.5707, 0.7055, 0.904], ["Tm", 0.6459, 0.178, 0.6929], ["O", 0.8903, 0.795, 0.9024], ["O", 0.3373, 0.1648, 0.6619], ["O", 0.8121, 0.6848, 0.9593], ["O", 0.9806, 0.9917, 0.9574], ["O", 0.243, 0.8501, 0.6613], ["Tm", 0.3428, 0.9639, 0.9343], ["Tm", 0.9101, 0.6619, 0.8152], ["O", 0.2413, 0.1384, 0.7787], ["Tm", 0.5372, 0.875, 0.8827], ["O", 0.1532, 0.8894, 0.7294], ["O", 0.0049, 0.9919, 0.6638], ["O", 0.4339, 0.0303, 0.7046], ["Tm", 0.3661, 0.3344, 0.6903], ["O", 0.2416, 0.6006, 0.8469], ["Tm", 0.043, 0.1323, 0.8117], ["O", 0.2615, 0.4099, 0.7219], ["Tm", 0.6895, 0.1502, 0.9357], ["O", 0.1839, 0.3391, 0.791], ["Tm", 0.0305, 0.9425, 0.8723], ["O", 0.6421, 0.8412, 0.666], ["O", 0.6525, 0.1365, 0.7813], ["Tm", 0.1336, 0.4525, 0.6902], ["O", 0.2319, 0.4772, 0.9106], ["Tm", 0.7226, 0.3053, 0.8112], ["O", 0.6, 0.7876, 0.9619], ["O", 0.9974, 0.485, 0.6619], ["Tm", 0.628, 0.5219, 0.7543], ["Tm", 0.3755, 0.3171, 0.8084], ["O", 0.3111, 0.6347, 0.6657], ["O", 0.9877, 0.9026, 0.7992], ["Tm", 0.179, 0.9802, 0.6842], ["Tm", 0.4179, 0.628, 0.9359], ["O", 0.9215, 0.3601, 0.7821], ["O", 0.4768, 0.4837, 0.9562], ["O", 0.4979, 0.2269, 0.8243], ["O", 0.3455, 0.2697, 0.8991], ["Tm", 0.2265, 0.7612, 0.7511], ["O", 0.8226, 0.613, 0.7259], ["O", 0.0517, 0.2903, 0.8443], ["O", 0.7557, 0.6803, 0.8372], ["O", 0.7305, 0.1965, 0.85], ["Tm", 0.8508, 0.5084, 0.6859], ["Tm", 0.7518, 0.8415, 0.8131], ["O", 0.7782, 0.145, 0.662], ["O", 0.8411, 0.6688, 0.6627], ["O", 0.7463, 0.7452, 0.7713], ["O", 0.8675, 0.2018, 0.9611], ["Tm", 0.3617, 0.1052, 0.7423], ["Tm", 0.5099, 0.9772, 0.8077], ["O", 0.0115, 0.5352, 0.9601], ["O", 0.6909, 0.0289, 0.7188], ["O", 0.345, 0.9467, 0.7796]]}, "structure_after_r2scan": {"lattice_angstrom": [[9.567, 5.524, 0.0], [-9.567, 5.524, 0.0], [0.0, 0.0, 45.064]], "sites_fractional": [["Ga", 0.0003, 0.4942, 0.6213], ["Ga", 0.1777, 0.8277, 0.6225], ["Ga", 0.0049, 0.9974, 0.6231], ["Ga", 0.1705, 0.3269, 0.6232], ["Ga", 0.3242, 0.6517, 0.6253], ["Ga", 0.3355, 0.1675, 0.6215], ["Ga", 0.5035, 0.501, 0.6237], ["Ga", 0.6654, 0.8345, 0.6242], ["Ga", 0.4979, 0.9999, 0.6139], ["Ga", 0.6655, 0.3356, 0.6229], ["Ga", 0.8394, 0.6682, 0.6216], ["Ga", 0.8284, 0.1653, 0.6228], ["N", 0.1673, 0.6593, 0.6077], ["N", 0.333, 0.0006, 0.6061], ["N", 0.1672, 0.1623, 0.6074], ["N", 0.3359, 0.4971, 0.6084], ["N", 0.4946, 0.8282, 0.61], ["N", 0.5018, 0.3352, 0.608], ["N", 0.6702, 0.6706, 0.6091], ["N", 0.8338, 0.9983, 0.6095], ["N", 0.665, 0.1685, 0.6072], ["N", 0.8343, 0.4981, 0.6079], ["N", 0.0094, 0.8323, 0.6087], ["N", 0.0002, 0.3263, 0.6087], ["Ga", 0.167, 0.6657, 0.565], ["Ga", 0.3312, 0.0004, 0.5635], ["Ga", 0.1663, 0.1664, 0.5649], ["Ga", 0.3336, 0.4993, 0.5656], ["Ga", 0.4989, 0.8298, 0.5649], ["Ga", 0.5003, 0.3341, 0.5652], ["Ga", 0.6668, 0.6668, 0.5656], ["Ga", 0.8339, 0.9997, 0.5659], ["Ga", 0.6685, 0.1693, 0.5639], ["Ga", 0.8336, 0.5, 0.565], ["Ga", 0.0015, 0.8336, 0.5654], ["Ga", 0.0008, 0.3324, 0.5654], ["N", 0.0, 0.5, 0.5508], ["N", 0.1667, 0.8333, 0.5508], ["N", 0.0, 0.0, 0.5508], ["N", 0.1667, 0.3333, 0.5508], ["N", 0.3333, 0.6667, 0.5508], ["N", 0.3333, 0.1667, 0.5508], ["N", 0.5, 0.5, 0.5508], ["N", 0.6667, 0.8333, 0.5508], ["N", 0.5, 0.0, 0.5508], ["N", 0.6667, 0.3333, 0.5508], ["N", 0.8333, 0.6667, 0.5508], ["N", 0.8333, 0.1667, 0.5508], ["Ga", 0.0, 0.5, 0.5073], ["Ga", 0.1667, 0.8333, 0.5073], ["Ga", 0.0, 0.0, 0.5073], ["Ga", 0.1667, 0.3333, 0.5073], ["Ga", 0.3333, 0.6667, 0.5073], ["Ga", 0.3333, 0.1667, 0.5073], ["Ga", 0.5, 0.5, 0.5073], ["Ga", 0.6667, 0.8333, 0.5073], ["Ga", 0.5, 0.0, 0.5073], ["Ga", 0.6667, 0.3333, 0.5073], ["Ga", 0.8333, 0.6667, 0.5073], ["Ga", 0.8333, 0.1667, 0.5073], ["N", 0.1667, 0.6667, 0.4931], ["N", 0.3333, 1.0, 0.4931], ["N", 0.1667, 0.1667, 0.4931], ["N", 0.3333, 0.5, 0.4931], ["N", 0.5, 0.8333, 0.4931], ["N", 0.5, 0.3333, 0.4931], ["N", 0.6667, 0.6667, 0.4931], ["N", 0.8333, 1.0, 0.4931], ["N", 0.6667, 0.1667, 0.4931], ["N", 0.8333, 0.5, 0.4931], ["N", 0.0, 0.8333, 0.4931], ["N", 1.0, 0.3333, 0.4931], ["Ga", 0.1667, 0.6667, 0.4497], ["Ga", 0.3333, 1.0, 0.4497], ["Ga", 0.1667, 0.1667, 0.4497], ["Ga", 0.3333, 0.5, 0.4497], ["Ga", 0.5, 0.8333, 0.4497], ["Ga", 0.5, 0.3333, 0.4497], ["Ga", 0.6667, 0.6667, 0.4497], ["Ga", 0.8333, 1.0, 0.4497], ["Ga", 0.6667, 0.1667, 0.4497], ["Ga", 0.8333, 0.5, 0.4497], ["Ga", 0.0, 0.8333, 0.4497], ["Ga", 1.0, 0.3333, 0.4497], ["N", 0.0, 0.5, 0.4355], ["N", 0.1667, 0.8333, 0.4355], ["N", 0.0, 0.0, 0.4355], ["N", 0.1667, 0.3333, 0.4355], ["N", 0.3333, 0.6667, 0.4355], ["N", 0.3333, 0.1667, 0.4355], ["N", 0.5, 0.5, 0.4355], ["N", 0.6667, 0.8333, 0.4355], ["N", 0.5, 0.0, 0.4355], ["N", 0.6667, 0.3333, 0.4355], ["N", 0.8333, 0.6667, 0.4355], ["N", 0.8333, 0.1667, 0.4355], ["Ga", 0.0, 0.5, 0.3921], ["Ga", 0.1667, 0.8333, 0.3921], ["Ga", 0.0, 0.0, 0.3921], ["Ga", 0.1667, 0.3333, 0.3921], ["Ga", 0.3333, 0.6667, 0.3921], ["Ga", 0.3333, 0.1667, 0.3921], ["Ga", 0.5, 0.5, 0.3921], ["Ga", 0.6667, 0.8333, 0.3921], ["Ga", 0.5, 0.0, 0.3921], ["Ga", 0.6667, 0.3333, 0.3921], ["Ga", 0.8333, 0.6667, 0.3921], ["Ga", 0.8333, 0.1667, 0.3921], ["N", 0.1667, 0.6667, 0.3779], ["N", 0.3333, 1.0, 0.3779], ["N", 0.1667, 0.1667, 0.3779], ["N", 0.3333, 0.5, 0.3779], ["N", 0.5, 0.8333, 0.3779], ["N", 0.5, 0.3333, 0.3779], ["N", 0.6667, 0.6667, 0.3779], ["N", 0.8333, 1.0, 0.3779], ["N", 0.6667, 0.1667, 0.3779], ["N", 0.8333, 0.5, 0.3779], ["N", 0.0, 0.8333, 0.3779], ["N", 1.0, 0.3333, 0.3779], ["H", 0.3333, 1.0, 0.3552], ["H", 0.1667, 0.1667, 0.3552], ["H", 0.3333, 0.5, 0.3552], ["H", 0.5, 0.8333, 0.3552], ["H", 0.6667, 0.6667, 0.3552], ["H", 0.6667, 0.1667, 0.3552], ["H", 0.8333, 0.5, 0.3552], ["H", 0.0, 0.8333, 0.3552], ["H", 1.0, 0.3333, 0.3552], ["Ga", 0.9979, 0.5048, 0.0005], ["Ga", 0.1674, 0.838, 0.0014], ["Ga", 0.9953, 0.9966, 0.9982], ["Ga", 0.1638, 0.3317, 0.9998], ["Ga", 0.3318, 0.669, 0.0101], ["Ga", 0.3361, 0.1669, 0.9987], ["Ga", 0.5004, 0.5022, 0.9971], ["Ga", 0.6573, 0.8291, 0.0006], ["Ga", 0.5048, 0.0046, 0.0012], ["Ga", 0.6695, 0.3344, 0.9983], ["Ga", 0.8265, 0.6684, 0.9998], ["Ga", 0.8402, 0.1737, 0.9998], ["N", 0.1653, 0.6702, 0.0157], ["N", 0.3362, 0.0033, 0.0146], ["N", 0.166, 0.1644, 0.0131], ["N", 0.3331, 0.5004, 0.0137], ["N", 0.4979, 0.8366, 0.0165], ["N", 0.5008, 0.3357, 0.0127], ["N", 0.6603, 0.6648, 0.0149], ["N", 0.8296, 0.9991, 0.0131], ["N", 0.6717, 0.1709, 0.0146], ["N", 0.8308, 0.5028, 0.014], ["N", 0.998, 0.8338, 0.0144], ["N", 0.0042, 0.3408, 0.0151], ["Ga", 0.1639, 0.6669, 0.059], ["Ga", 0.334, 0.0011, 0.0576], ["Ga", 0.1665, 0.1653, 0.0567], ["Ga", 0.3338, 0.4972, 0.0581], ["Ga", 0.5024, 0.8363, 0.0593], ["Ga", 0.5006, 0.3336, 0.0564], ["Ga", 0.6658, 0.6658, 0.0575], ["Ga", 0.8334, 0.0003, 0.0568], ["Ga", 0.6682, 0.1683, 0.0574], ["Ga", 0.832, 0.5001, 0.0571], ["Ga", 0.9989, 0.8336, 0.0573], ["Ga", 0.0004, 0.3342, 0.0577], ["N", 0.0, 0.5, 0.0718], ["N", 0.1667, 0.8333, 0.0718], ["N", 0.0, 0.0, 0.0718], ["N", 0.1667, 0.3333, 0.0718], ["N", 0.3333, 0.6667, 0.0718], ["N", 0.3333, 0.1667, 0.0718], ["N", 0.5, 0.5, 0.0718], ["N", 0.6667, 0.8333, 0.0718], ["N", 0.5, 0.0, 0.0718], ["N", 0.6667, 0.3333, 0.0718], ["N", 0.8333, 0.6667, 0.0718], ["N", 0.8333, 0.1667, 0.0718], ["Ga", 0.0, 0.5, 0.1153], ["Ga", 0.1667, 0.8333, 0.1153], ["Ga", 0.0, 0.0, 0.1153], ["Ga", 0.1667, 0.3333, 0.1153], ["Ga", 0.3333, 0.6667, 0.1153], ["Ga", 0.3333, 0.1667, 0.1153], ["Ga", 0.5, 0.5, 0.1153], ["Ga", 0.6667, 0.8333, 0.1153], ["Ga", 0.5, 0.0, 0.1153], ["Ga", 0.6667, 0.3333, 0.1153], ["Ga", 0.8333, 0.6667, 0.1153], ["Ga", 0.8333, 0.1667, 0.1153], ["N", 0.1667, 0.6667, 0.1295], ["N", 0.3333, 1.0, 0.1295], ["N", 0.1667, 0.1667, 0.1295], ["N", 0.3333, 0.5, 0.1295], ["N", 0.5, 0.8333, 0.1295], ["N", 0.5, 0.3333, 0.1295], ["N", 0.6667, 0.6667, 0.1295], ["N", 0.8333, 1.0, 0.1295], ["N", 0.6667, 0.1667, 0.1295], ["N", 0.8333, 0.5, 0.1295], ["N", 0.0, 0.8333, 0.1295], ["N", 1.0, 0.3333, 0.1295], ["Ga", 0.1667, 0.6667, 0.1729], ["Ga", 0.3333, 1.0, 0.1729], ["Ga", 0.1667, 0.1667, 0.1729], ["Ga", 0.3333, 0.5, 0.1729], ["Ga", 0.5, 0.8333, 0.1729], ["Ga", 0.5, 0.3333, 0.1729], ["Ga", 0.6667, 0.6667, 0.1729], ["Ga", 0.8333, 1.0, 0.1729], ["Ga", 0.6667, 0.1667, 0.1729], ["Ga", 0.8333, 0.5, 0.1729], ["Ga", 0.0, 0.8333, 0.1729], ["Ga", 1.0, 0.3333, 0.1729], ["N", 0.0, 0.5, 0.1871], ["N", 0.1667, 0.8333, 0.1871], ["N", 0.0, 0.0, 0.1871], ["N", 0.1667, 0.3333, 0.1871], ["N", 0.3333, 0.6667, 0.1871], ["N", 0.3333, 0.1667, 0.1871], ["N", 0.5, 0.5, 0.1871], ["N", 0.6667, 0.8333, 0.1871], ["N", 0.5, 0.0, 0.1871], ["N", 0.6667, 0.3333, 0.1871], ["N", 0.8333, 0.6667, 0.1871], ["N", 0.8333, 0.1667, 0.1871], ["Ga", 0.0, 0.5, 0.2305], ["Ga", 0.1667, 0.8333, 0.2305], ["Ga", 0.0, 0.0, 0.2305], ["Ga", 0.1667, 0.3333, 0.2305], ["Ga", 0.3333, 0.6667, 0.2305], ["Ga", 0.3333, 0.1667, 0.2305], ["Ga", 0.5, 0.5, 0.2305], ["Ga", 0.6667, 0.8333, 0.2305], ["Ga", 0.5, 0.0, 0.2305], ["Ga", 0.6667, 0.3333, 0.2305], ["Ga", 0.8333, 0.6667, 0.2305], ["Ga", 0.8333, 0.1667, 0.2305], ["N", 0.1667, 0.6667, 0.2447], ["N", 0.3333, 1.0, 0.2447], ["N", 0.1667, 0.1667, 0.2447], ["N", 0.3333, 0.5, 0.2447], ["N", 0.5, 0.8333, 0.2447], ["N", 0.5, 0.3333, 0.2447], ["N", 0.6667, 0.6667, 0.2447], ["N", 0.8333, 1.0, 0.2447], ["N", 0.6667, 0.1667, 0.2447], ["N", 0.8333, 0.5, 0.2447], ["N", 0.0, 0.8333, 0.2447], ["N", 1.0, 0.3333, 0.2447], ["H", 0.3333, 1.0, 0.2674], ["H", 0.1667, 0.1667, 0.2674], ["H", 0.3333, 0.5, 0.2674], ["H", 0.5, 0.8333, 0.2674], ["H", 0.6667, 0.6667, 0.2674], ["H", 0.6667, 0.1667, 0.2674], ["H", 0.8333, 0.5, 0.2674], ["H", 0.0, 0.8333, 0.2674], ["H", 1.0, 0.3333, 0.2674], ["O", 0.4129, 0.4591, 0.8456], ["Tm", 0.6077, 0.5973, 0.8707], ["Tm", 0.919, 0.5003, 0.7523], ["O", 0.7318, 0.0063, 0.9065], ["Tm", 0.7807, 0.853, 0.933], ["O", 0.9024, 0.4688, 0.8367], ["O", 0.8652, 0.3025, 0.9014], ["Tm", 0.2282, 0.3559, 0.875], ["O", 0.6754, 0.3406, 0.6636], ["O", 0.1066, 0.562, 0.7269], ["Tm", 0.9908, 0.7137, 0.9365], ["O", 0.7982, 0.3327, 0.7206], ["O", 0.5688, 0.8253, 0.7892], ["O", 0.1915, 0.322, 0.663], ["Tm", 0.4141, 0.6287, 0.8182], ["O", 0.2625, 0.6204, 0.7851], ["O", 0.9148, 0.064, 0.7714], ["O", 0.4157, 0.761, 0.7296], ["O", 0.1604, 0.3251, 0.9594], ["Tm", 0.3585, 0.5594, 0.7505], ["Tm", 0.6491, 0.837, 0.7444], ["O", 0.0788, 0.7904, 0.8454], ["O", 0.3741, 0.8052, 0.9086], ["O", 0.5208, 0.0049, 0.9612], ["Tm", 0.9495, 0.825, 0.7502], ["O", 0.5754, 0.7745, 0.8459], ["Tm", 0.5217, 0.3492, 0.9314], ["O", 0.2135, 0.9629, 0.8971], ["O", 0.66, 0.4619, 0.8942], ["Tm", 0.4288, 0.83, 0.6855], ["O", 0.0309, 0.607, 0.901], ["Tm", 0.2036, 0.9454, 0.8106], ["O", 0.5592, 0.6272, 0.7259], ["O", 0.0403, 0.697, 0.7766], ["Tm", 0.8676, 0.0417, 0.6878], ["O", 0.174, 0.8418, 0.9609], ["Tm", 0.2102, 0.7366, 0.8727], ["O", 0.6681, 0.322, 0.9577], ["O", 0.5037, 0.3166, 0.7301], ["Tm", 0.037, 0.3974, 0.9343], ["O", 0.5236, 0.5074, 0.6641], ["O", 0.3419, 0.1583, 0.9571], ["O", 0.5199, 0.1385, 0.9062], ["Tm", 0.133, 0.2136, 0.746], ["O", 0.0549, 0.1495, 0.8952], ["Tm", 0.8201, 0.1775, 0.7511], ["O", 0.4682, 0.5064, 0.784], ["Tm", 0.6902, 0.6868, 0.6867], ["O", 0.8985, 0.994, 0.8449], ["Tm", 0.3955, 0.1354, 0.8697], ["Tm", 0.845, 0.4627, 0.8818], ["Tm", 0.0897, 0.4515, 0.8128], ["O", 0.3793, 0.9314, 0.8477], ["O", 0.8314, 0.8696, 0.7168], ["O", 0.2266, 0.1375, 0.7165], ["Tm", 0.8745, 0.1456, 0.8712], ["O", 0.7531, 0.4732, 0.786], ["O", 0.9849, 0.2207, 0.7161], ["Tm", 0.1648, 0.1614, 0.9352], ["O", 0.2161, 0.118, 0.8399], ["O", 0.5825, 0.7167, 0.904], ["Tm", 0.6422, 0.1743, 0.6933], ["O", 0.8941, 0.7938, 0.9032], ["O", 0.3418, 0.16, 0.6615], ["O", 0.8152, 0.6886, 0.9599], ["O", 0.9857, 0.9916, 0.9571], ["O", 0.2509, 0.8481, 0.6603], ["Tm", 0.3495, 0.9699, 0.9337], ["Tm", 0.9068, 0.6536, 0.8148], ["O", 0.2434, 0.1306, 0.7796], ["Tm", 0.5536, 0.8993, 0.8789], ["O", 0.1539, 0.8807, 0.7294], ["O", 0.0089, 0.9885, 0.6637], ["O", 0.4292, 0.0194, 0.7045], ["Tm", 0.3733, 0.3293, 0.6903], ["O", 0.2407, 0.5911, 0.8466], ["Tm", 0.0488, 0.1234, 0.811], ["O", 0.2642, 0.3991, 0.7212], ["Tm", 0.6932, 0.1565, 0.9344], ["O", 0.1834, 0.3334, 0.7898], ["Tm", 0.031, 0.9357, 0.8722], ["O", 0.6466, 0.8374, 0.6659], ["O", 0.6416, 0.1375, 0.7784], ["Tm", 0.1314, 0.4409, 0.6906], ["O", 0.2368, 0.4864, 0.9099], ["Tm", 0.7222, 0.2957, 0.8116], ["O", 0.6034, 0.7926, 0.9619], ["O", 0.0006, 0.4817, 0.6618], ["Tm", 0.6319, 0.515, 0.7543], ["Tm", 0.3794, 0.3127, 0.8087], ["O", 0.3122, 0.63, 0.666], ["O", 0.9927, 0.8939, 0.8003], ["Tm", 0.1857, 0.9744, 0.6846], ["Tm", 0.4241, 0.6434, 0.934], ["O", 0.9179, 0.3495, 0.7824], ["O", 0.477, 0.4911, 0.9562], ["O", 0.5123, 0.2408, 0.8275], ["O", 0.3469, 0.2749, 0.8993], ["Tm", 0.2333, 0.7588, 0.7513], ["O", 0.8276, 0.6087, 0.726], ["O", 0.0513, 0.2848, 0.8428], ["O", 0.7599, 0.6785, 0.8385], ["O", 0.6867, 0.0945, 0.8431], ["Tm", 0.8519, 0.5033, 0.6855], ["Tm", 0.7567, 0.8407, 0.8135], ["O", 0.775, 0.1398, 0.6619], ["O", 0.8448, 0.6657, 0.6622], ["O", 0.7506, 0.7352, 0.7724], ["O", 0.8715, 0.2127, 0.9604], ["Tm", 0.3686, 0.0993, 0.7435], ["Tm", 0.5217, 0.9748, 0.8082], ["O", 0.0141, 0.5406, 0.9606], ["O", 0.6886, 0.0212, 0.7179], ["O", 0.3486, 0.9431, 0.7796]]}, "definitions": "The barrier for holes is the channel's valence edge less the insulator's, and that for electrons is the insulator's conduction edge less the channel's. By our own rule, the glass's valence edge passes over one filled level for every 20 anions, which in oxides usually puts it 0.2 to 0.7 eV under the highest, and with nitrogen can put it further. Its conduction edge passes over up to as many empty levels that are spread over fewer than ten atoms.", "run_times": ["r²SCAN and HSE06 on the channel's crystal in our DFT code (4 atoms): 11 s on 16 vCPUs (Intel Xeon).", "melt, quench and vibrations of the glass with PET-MAD, 6 runs (100 atoms): 1,040 to 2,305 s each on 4 vCPUs (AMD EPYC, Intel Xeon).", "r²SCAN relaxation of the glass in our DFT code, 6 runs (100 atoms): 101 to 878 s each on 16 vCPUs (AMD EPYC, Intel Xeon).", "levels of the glass in our DFT code, once with HSE06 and twice with dielectric-dependent PBE0, 6 runs (100 atoms): 205 to 472 s each on 16 vCPUs (AMD EPYC, Intel Xeon).", "melt and quench of the insulator on the channel with PET-MAD, 10 runs (282 atoms): 677 to 1,463 s each on 16 vCPUs (AMD EPYC, Intel Xeon).", "r²SCAN relaxation of the stack in our DFT code, 10 runs (372 atoms): 335 to 984 s each on 16 vCPUs (AMD EPYC, Intel Xeon)."]}